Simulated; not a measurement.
{"formula": "Na2LiLaCl6", "space_group": "R3", "property": "Bader charges", "method": {"name": "r²SCAN+rVV10, with Bader's analysis of the density", "program": "our DFT code", "known_error": "In our tests on over 100 crystals, our DFT code's and VASP's mean charges of an element differed by 0.01 e in the median, and by about 0.3 e at most, in perchlorates, where our DFT code's match a calculation with all the electrons."}, "notes": ["A Bader charge is not an oxidation state: in a salt it's usually smaller, and in an alloy it also counts how the atoms share the space.", "Our own script averages the atoms' charges, and gives any maximum of the density on a bond between two like atoms of a non-metal or metalloid to those atoms.", "The remaining notes are on the crystal's structure and ground state.", "The gap of a halide in r²SCAN+rVV10 is typically 25 to 35% too narrow, by our tests."], "values": {"mean_charges_e": {"Na": 0.88, "Li": 0.92, "La": 2.12, "Cl": -0.8}, "mean_basin_volumes_Å3": {"Na": 9.2, "Li": 3.9, "La": 20.8, "Cl": 34.6}}, "structure": {"cell": {"a": 6.888, "c": 18.47}, "sites": [["Na", "3a", 0, 0, 0], ["Na", "3a", 0, 0, 0.5012], ["Li", "3a", 0, 0, 0.2039], ["La", "3a", 0, 0, 0.7015], ["Cl", "9b", 0.0318, 0.3417, 0.27], ["Cl", "9b", 0.0407, 0.672, 0.7743]], "relaxed_in": "r²SCAN+rVV10", "starting_structure": "a calculated one from the Alexandria database"}, "ground_state": {"method": "r²SCAN+rVV10", "program": "our DFT code", "energy_above_hull_meV_per_atom": 74, "magnetic_order": "none"}, "run_times": {"this_property": ["Our DFT code, r²SCAN+rVV10 single point with Bader charges (10 atoms, 196 k-points): 35 s on 4 vCPUs (Intel Xeon)."]}}